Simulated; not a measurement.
{"formula": "Sr4Hf3O10", "space_group": "I4/mmm", "property": "surface energy and band edges", "of": {"face": "(1 0 1)", "termination": "half a plane of O, with Sr at 0.28 Å, O at 0.57 Å, Sr at 0.83 Å, O at 1.17 Å and HfO at 1.46 Å beneath it as cut"}, "method": {"name": "r²SCAN on a slab", "program": "dft"}, "notes": ["The cut leaves half of one plane on each side, and a face that ends in a whole plane can have very different values.", "The cut breaks 26.5 Sr–O (2.76 to 2.92 Å) and 5.0 Hf–O (2.06 Å) bonds per nm², for the two new faces together.", "The slab is bare and stoichiometric. A learned potential (PET-OMat) chose its cut and starting positions, from which r²SCAN relaxed it, with its middle held.", "The values leave out spin–orbit coupling.", "The remaining notes are on the crystal's structure and ground state.", "The gap in r²SCAN is typically 20 to 30% too narrow, by our tests."], "caution": "Some of these results are doubtful; see the notes after them.", "values": {"surface_energy_J_per_m2": null, "ionisation_energy_eV": null, "electron_affinity_eV": null}, "structure": {"cell": {"a": 4.112, "c": 29.123}, "sites": [["Sr", "4e", 0, 0, 0.2957], ["Sr", "4e", 0, 0, 0.4303], ["Hf", "2a", 0, 0, 0], ["Hf", "4e", 0, 0, 0.1424], ["O", "4c", 0, 0.5, 0], ["O", "4e", 0, 0, 0.0708], ["O", "4e", 0, 0, 0.2132], ["O", "8g", 0, 0.5, 0.1409]], "relaxed_in": "r²SCAN", "starting_structure": "a calculated one from the Materials Cloud three-dimensional crystals database, as copied in the data set Massive Atomic Diversity", "slab": {"atoms": 170, "thickness_A": 20.4, "surface_cell": {"a": 8.22, "b": 14.85, "gamma": 98.0}}}, "ground_state": {"method": "r²SCAN", "program": "dft", "energy_above_hull_meV_per_atom": 30, "magnetic_order": "none"}, "notes_on_the_results": {"notes": ["More than 3.5 Å below the face, neighbouring atoms move 0.5 Å against each other as the slab relaxes, so it may no longer be a piece of this crystal. So its figures are unreliable, and none is given as a value.", "The remaining notes are on the crystal's structure and ground state.", "Another structure of this formula, one from the Materials Project in space group Cmce, lies 20 meV per atom below the crystal."], "on_the_method": {"known_error": "None applies, since it gives no value."}}, "run_times": {"this_property": ["The learned potential PET-OMat, first guess at the structure, which DFT may not use (17 atoms): 14 s on 4 vCPUs (AMD EPYC).", "The learned potential PET-OMat, screening and relaxations of candidate slabs, 4 runs: from 67 s (at most 128 atoms, 1 face) to 6.1 min (at most 128 atoms, 13 faces) on 16 vCPUs, summing to 14 min.", "r²SCAN relaxation in a fixed cell (17 atoms, 16 k-points, cell with vacuum, 5 steps): 31 s on 4 vCPUs (AMD EPYC).", "r²SCAN relaxation in a fixed cell, 7 runs (cell with vacuum): from 55 s (34 atoms, 16 k-points, 6 steps) to 1.7 h (170 atoms, 4 k-points, 15 steps) on 16 vCPUs, summing to 3.7 h.", "r²SCAN single point, 5 runs: from 4 s (17 atoms, 9 k-points, cell with vacuum) to 30 s (34 atoms, 25 k-points, cell with vacuum) on 4 vCPUs (AMD EPYC), summing to 61 s.", "r²SCAN single point, 9 runs: from 21 s (34 atoms, 36 k-points) to 20 min (170 atoms, 6 k-points, cell with vacuum) on 16 vCPUs, summing to 63 min.", "r²SCAN single point with band energies, 4 runs (cell with vacuum): from 26 s (34 atoms, 25 k-points, bands at 23 k-points) to 95 min (170 atoms, 6 k-points, bands at 17 k-points) on 16 vCPUs, summing to 2.4 h.", "r²SCAN single point with band energies (17 atoms, 25 k-points, bands at 1 k-point): 4 s on 4 vCPUs (AMD EPYC).", "HSE06 single point with band energies (17 atoms, 25 k-points, bands at 1 k-point): 28 s on 16 vCPUs (AMD EPYC).", "HSE06 single point, 2 runs (cell with vacuum): 27 s (17 atoms, 9 k-points) and 1.8 h (85 atoms, 3 k-points) on 16 vCPUs (AMD EPYC).", "Together these used 147 vCPU-hours.", "These runs were for 4 cuts of its faces together."]}}